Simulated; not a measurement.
{"formula": "LiCoMnO4", "space_group": "Imma", "property": "relaxed structure and formation energy", "method": {"name": "r²SCAN+U (U = 2.3 eV on Co and 1.7 eV on Mn)", "program": "dft", "known_error": "On oxides and halides with a U in our tests, it missed measured formation enthalpies by 0.03 eV per atom and volumes by 1% on average. Its competing phases and elements may have used any of our builds. Put on one zero, their energies agreed within 0.13 meV per atom in nine of ten, but about one magnetic run in fifty ended in another state."}, "notes": ["The hull is built from a list of measured and predicted phases of these elements, in the same method. Most of those were relaxed by a learned potential and then loosely by DFT, which in a few left the potential's cell as it was.", "The energies of the metals with a U, and of O₂, F₂ and Cl₂, each have a shift that is fitted to measured formation enthalpies.", "A label such as O1 counts that element's sites, in the structure's order.", "The formation energy is relative to bcc Li, Co's fitted energy, Mn's fitted energy and O₂'s fitted energy.", "The relaxed crystal is itself among the listed phases, one from the Materials Project.", "Its gap is called direct or indirect in the zone of the magnetic cell, which is twice as large as the crystal's primitive cell and folds its bands.", "In our tests on oxides, the gap in r²SCAN with a U missed measured ones by 0.5 eV on average, and was about as often too wide as too narrow.", "r²SCAN+U can choose the wrong magnetic order, or give one to a crystal that really has none."], "structure": {"cell": {"a": 5.684, "b": 5.709, "c": 7.999}, "sites": [["Li", "4e", 0, 0.25, 0.6286], ["Co", "4c", 0.25, 0.25, 0.25], ["Mn", "4a", 0, 0, 0], ["O", "8h", 0, 0.0269, 0.236], ["O", "8i", 0.2231, 0.25, 0.0105]], "relaxed_in": "r²SCAN+U (U = 2.3 eV on Co and 1.7 eV on Mn)", "before_relaxation": {"source": "a calculated one from the Open Quantum Materials Database", "space_group": "C2/c", "cell": {"a": 8.058, "b": 8.229, "c": 5.752, "beta": 134.12}, "sites": [["Li", "4e", 0, 0.3703, 0.25], ["Co", "4c", 0.25, 0.25, 0], ["Mn", "4a", 0, 0, 0], ["O", "8f", 0.0112, 0.2324, 0.9924], ["O", "8f", 0.2222, 0.0064, 0.9665]]}}, "values": {"formation_energy_eV_per_atom": -1.821, "energy_above_hull_meV_per_atom": 0, "band_gap_eV": 2.08, "gap_is_direct": false, "least_direct_gap_eV": 2.31, "density_g_per_cm3": 4.73, "volume_Å3_per_atom": 9.27, "magnetic_order": "antiferromagnetic", "kind_of_order_is_decided_in_this_method": true, "net_moment_μB_per_formula_unit": 0.0, "dimensions_of_bonding": 3, "is_polar": false, "nearest_neighbours_Å": {"Mn–O": 1.89, "Co–O": 1.91, "Li–O": 1.92}, "neighbours": {"Li": "4 O (2 at 1.92 and 2 at 1.93 Å) [LiO₄ tetrahedron]", "Co": "6 O (4 at 1.91 and 2 at 1.92 Å) [CoO₆ octahedron, angles 83 to 97°]", "Mn": "6 O (2 at 1.89 and 4 at 1.91 Å) [MnO₆ octahedron, angles 83 to 97°]", "O1": "1 Mn at 1.89 Å, 2 Co at 1.91 Å and 1 Li at 1.92 Å", "O2": "2 Mn at 1.91 Å, 1 Co at 1.92 Å and 1 Li at 1.93 Å"}, "shortest_distances_of_other_pairs_Å": {"Co–Mn": 2.84, "Co–Co": 2.84, "Mn–Mn": 2.85, "Li–Mn": 3.3, "Li–Co": 3.33, "Li–Li": 3.44}, "lowest_mixture_of_other_formulas": [{"formula": "Li4Mn5O12", "space_group": "C2/c", "share_of_atoms": 0.5, "formation_energy_eV_per_atom": -2.07, "structure_is_from": "the Materials Project"}, {"formula": "Li2Co3MnO8", "space_group": "R-3m", "share_of_atoms": 0.333, "formation_energy_eV_per_atom": -1.606, "structure_is_from": "the Materials Project"}, {"formula": "Co3O4", "space_group": "Fd-3m", "share_of_atoms": 0.167, "formation_energy_eV_per_atom": -1.309, "structure_is_from": "the Materials Project"}], "energy_above_that_mixture_meV_per_atom": -33}, "notes_on_the_results": {"notes": ["DFT reaches this structure both by itself and after a learned potential has taken the relaxation's first steps. No distortion of lower symmetry was looked for, except any that an order of spins or orbitals brings, so the crystal may be unstable against one.", "The crystal's relaxation began in space group C2/c with 14 atoms in the primitive cell, and ended within 0.03 Å of the higher symmetry of space group Imma.", "Through its 4 O, Li shares corners with 6 Co and 6 Mn. Through its 6 O, Co shares edges with 2 Co and 4 Mn, and corners with 6 Li. Through its 6 O, Mn shares edges with 4 Co and 2 Mn, and corners with 6 Li.", "Learned potentials relaxed some other structures of this formula and put them higher, and DFT didn't calculate them, so one may still be lower. Of those with another symmetry than this one, the nearest is in space group C2/c, and is estimated to lie about 75 meV per atom higher.", "Occupations of the d shells' natural orbitals, out of 1 for each spin, with U = 2.3 eV on Co and 1.7 eV on Mn: Co, 0.99 × 3, 0.33 × 2 in both spins; Mn, majority 0.99 × 3, 0.51, 0.49 and minority 0.33 × 2, 0.12, 0.10 × 2."]}, "run_times": {"relaxation_and_ground_state": ["The learned potential PET-OMat, first guess at the structure, which DFT may not use (14 atoms): 10 s on 4 vCPUs (AMD EPYC).", "r²SCAN+U single point, 20 runs (spin-polarised): from 18 s (14 atoms, 4×4×4 k-mesh) to 93 s (28 atoms, 32 k-points, light settings) on 4 vCPUs (Intel Xeon), summing to 13 min.", "r²SCAN+U single point, 5 runs (spin-polarised): from 22 s (28 atoms, 96 k-points, light settings) to 59 s (14 atoms, 192 k-points, light settings) on 16 vCPUs, summing to 2.8 min.", "r²SCAN+U search for the lowest filling of the orbitals, 3 runs (14 atoms, spin-polarised, light settings): from 4.2 min (16 k-points) to 8.9 min (3×3×3 k-mesh) on 4 vCPUs (Intel Xeon), summing to 18 min.", "r²SCAN+U relaxation, 3 runs (spin-polarised): from 18 s (14 atoms, 48 k-points, 6 steps) to 48 s (28 atoms, 36 k-points, 8 steps) on 16 vCPUs (Intel Xeon), summing to 1.8 min.", "r²SCAN+U single point (14 atoms, 4×4×4 k-mesh, light settings): 13 s on 4 vCPUs (Intel Xeon).", "r²SCAN+U single point with band energies, 4 runs (28 atoms, 150 k-points, spin-polarised): from 18 s (bands at 19 k-points) to 56 s (bands at 72 k-points) on 16 vCPUs (Intel Xeon), summing to 2.6 min.", "Together these used 4.0 vCPU-hours."]}}